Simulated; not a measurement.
{"series": "Ions by the loss of CO from RuBrₙ(CO)3, in the gas", "what_changes": "the number of Br ligands, n", "about": "These values are gathered from the members' own records, and the series may have further members that aren't given here. A pair of members is compared in the methods that have both. The methods disagree on it if two put it in opposite orders, each by more than any stated margin, and it's otherwise too close to tell if one is within that margin. Signs are counted likewise. A percentage is null where the mean size is within the margin. Agreement between methods doesn't show that they're right.", "quantities": [{"quantity": "the threshold at 0 K of dissociative ionisation, in eV", "methods_and_checks": ["A threshold is the least energy that an electron has to bring for the parts at rest, with no barrier or resonance calculated, and a negative one means that the step gives out energy. Single points in PySCF, in a triple-zeta basis with diffuse functions (quadruple zeta for CCSD(T)), on ωB97X-D3(BJ) structures, with a shared spin–orbit shift and, unless the value is vertical, zero-point energy. A member may never have been made. Each ion has the lowest form that any start reached. Other isomers weren't searched for, and may lie lower. The check that follows covers only the members that are marked as within it. On 16 measured thresholds of dissociative ionisation (of halomethanes, three hydrides and three carbonyls), ωB97M-V is off by a mean of 0.25 eV (2.1%), which passes the limit of 3% that was set beforehand, as do its trends."], "members": [{"member": "e⁻ + Ru(CO)3 → Ru(CO)2⁺ + CO + 2 e⁻", "note": "ωB97M-V is 0.46 eV from CCSD(T) for this value, so the main value is unsure. CCSD(T) is unsure, since its triples move it by 0.61 eV for this value.", "ωB97M-V": 8.74, "PBE0-D3(BJ)": 9.23, "r²SCAN-D4": 9.51, "B2GP-PLYP-D3(BJ)": 9.56, "CCSD(T)": 9.2}, {"member": "e⁻ + RuBr(CO)3 → RuBr(CO)2⁺ + CO + 2 e⁻", "ωB97M-V": 9.8, "PBE0-D3(BJ)": 10.04, "r²SCAN-D4": 10.07, "B2GP-PLYP-D3(BJ)": 10.01, "CCSD(T)": 9.86}, {"member": "e⁻ + RuBr2(CO)3 → RuBr2(CO)2⁺ + CO + 2 e⁻", "note": "The quartet of RuBr2(CO)2⁺ lies too close to its doublet to be sure of its spin.", "ωB97M-V": 10.29, "PBE0-D3(BJ)": 10.37, "r²SCAN-D4": 10.38, "B2GP-PLYP-D3(BJ)": 10.4}], "agreement": {"margin": 0.05, "all methods": {"on_each_member's_sign": {"agree": 3, "disagree": 0}, "on_each_pair's_order": {"agree": 3, "disagree": 0}}, "PBE0-D3(BJ) against ωB97M-V": {"on_each_member's_sign": {"agree": 3, "disagree": 0}, "on_each_pair's_order": {"agree": 3, "disagree": 0}, "mean_difference": 0.27, "mean_absolute_difference_as_percent_of_the_mean_size": 2.8, "mean_absolute_difference_in_changes_between_members_as_percent_of_their_mean_size": 26.5}, "r²SCAN-D4 against ωB97M-V": {"on_each_member's_sign": {"agree": 3, "disagree": 0}, "on_each_pair's_order": {"agree": 3, "disagree": 0}, "mean_difference": 0.377, "mean_absolute_difference_as_percent_of_the_mean_size": 3.9, "mean_absolute_difference_in_changes_between_members_as_percent_of_their_mean_size": 43.9}, "B2GP-PLYP-D3(BJ) against ωB97M-V": {"on_each_member's_sign": {"agree": 3, "disagree": 0}, "on_each_pair's_order": {"agree": 3, "disagree": 0}, "mean_difference": 0.38, "mean_absolute_difference_as_percent_of_the_mean_size": 4.0, "mean_absolute_difference_in_changes_between_members_as_percent_of_their_mean_size": 45.8}, "CCSD(T) against ωB97M-V": {"on_each_member's_sign": {"agree": 2, "disagree": 0}, "on_each_pair's_order": {"agree": 1, "disagree": 0}, "mean_difference": 0.26, "mean_absolute_difference_as_percent_of_the_mean_size": 2.8, "mean_absolute_difference_in_changes_between_members_as_percent_of_their_mean_size": 37.7}}}, {"quantity": "the threshold at 0 K of dissociative attachment, with the electron on what remains, in eV", "methods_and_checks": ["A threshold is the least energy that an electron has to bring for the parts at rest, with no barrier or resonance calculated, and a negative one means that the step gives out energy. Single points in PySCF, in a triple-zeta basis with diffuse functions (quadruple zeta for CCSD(T)), on ωB97X-D3(BJ) structures, with a shared spin–orbit shift and, unless the value is vertical, zero-point energy. A member may never have been made. Each ion has the lowest form that any start reached. Other isomers weren't searched for, and may lie lower. Thresholds of attachment aren't checked against measurements."], "members": [{"member": "e⁻ + Ru(CO)3 → Ru(CO)2⁻ + CO", "ωB97M-V": 0.35, "PBE0-D3(BJ)": 0.42, "r²SCAN-D4": 0.41, "B2GP-PLYP-D3(BJ)": 0.36, "CCSD(T)": 0.25}, {"member": "e⁻ + RuBr(CO)3 → RuBr(CO)2⁻ + CO", "note": "ωB97M-V is 0.40 eV from CCSD(T) for this value, so the main value is unsure.", "ωB97M-V": -1.34, "PBE0-D3(BJ)": -1.3, "r²SCAN-D4": -1.39, "B2GP-PLYP-D3(BJ)": -1.86, "CCSD(T)": -1.74}, {"member": "e⁻ + RuBr2(CO)3 → RuBr2(CO)2⁻ + CO", "ωB97M-V": -2.04, "PBE0-D3(BJ)": -1.78, "r²SCAN-D4": -1.68, "B2GP-PLYP-D3(BJ)": -1.84}], "agreement": {"margin": 0.05, "all methods": {"on_each_member's_sign": {"agree": 3, "disagree": 0}, "on_each_pair's_order": {"agree": 2, "disagree": 0, "too_close_to_tell": 1}}, "PBE0-D3(BJ) against ωB97M-V": {"on_each_member's_sign": {"agree": 3, "disagree": 0}, "on_each_pair's_order": {"agree": 3, "disagree": 0}, "mean_difference": 0.123, "mean_absolute_difference_as_percent_of_the_mean_size": 9.9, "mean_absolute_difference_in_changes_between_members_as_percent_of_their_mean_size": 9.2}, "r²SCAN-D4 against ωB97M-V": {"on_each_member's_sign": {"agree": 3, "disagree": 0}, "on_each_pair's_order": {"agree": 3, "disagree": 0}, "mean_difference": 0.123, "mean_absolute_difference_as_percent_of_the_mean_size": 12.6, "mean_absolute_difference_in_changes_between_members_as_percent_of_their_mean_size": 17.2}, "B2GP-PLYP-D3(BJ) against ωB97M-V": {"on_each_member's_sign": {"agree": 3, "disagree": 0}, "on_each_pair's_order": {"agree": 2, "disagree": 0, "too_close_to_tell": 1}, "mean_difference": -0.103, "mean_absolute_difference_as_percent_of_the_mean_size": 19.6, "mean_absolute_difference_in_changes_between_members_as_percent_of_their_mean_size": 30.1}, "CCSD(T) against ωB97M-V": {"on_each_member's_sign": {"agree": 2, "disagree": 0}, "on_each_pair's_order": {"agree": 1, "disagree": 0}, "mean_difference": -0.25, "mean_absolute_difference_as_percent_of_the_mean_size": 29.6, "mean_absolute_difference_in_changes_between_members_as_percent_of_their_mean_size": 17.8}}}]}